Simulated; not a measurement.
{"formula": "KY(SO4)2", "space_group": "P-3", "property": "band gap", "method": {"name": "HSE06, without phonons or spin–orbit coupling, but for the values that name the coupling", "program": "dft"}, "caution": "The crystal's structure or ground state is in some doubt; see the notes after the results.", "values": {"band_gap_eV": 7.61, "gap_type": "direct", "valence_top_at": "Γ", "conduction_bottom_at": "Γ", "least_direct_gap_eV": 7.61, "band_gap_with_spin_orbit_eV": 7.59}, "structure": {"cell": {"a": 5.205, "c": 7.959}, "sites": [["K", "1a", 0, 0, 0], ["Y", "1b", 0, 0, 0.5], ["S", "2d", "1/3", "2/3", 0.2576], ["O", "2d", "1/3", "2/3", 0.0761], ["O", "6g", 0.1013, 0.3744, 0.3246]], "relaxed_in": "r²SCAN", "starting_structure": "a calculated one from the Alexandria database"}, "ground_state": {"method": "r²SCAN", "program": "dft", "energy_above_hull_meV_per_atom": 26, "band_gap_eV": 6.43, "magnetic_order": "none"}, "notes_on_the_results": {"notes": ["The gap with spin–orbit coupling is HSE06's, less the 0.02 eV that the coupling takes from the gap in r²SCAN on this structure.", "The remaining notes are on the crystal's structure and ground state.", "The crystal lies 26 meV per atom above another structure of this formula, one built by analogy with a form of KNdS₂O₈, in space group P-1."], "on_the_method": {"known_error": "In our tests on 19 crystals other than halides to which it gave over 6 eV, HSE06 missed the measured gap, mostly an edge of absorption, by 0.65 eV on average, and was usually too narrow."}}, "run_times": {"this_property": ["HSE06 single point (12 atoms, 24 k-points): 7 s on 16 vCPUs (Intel Xeon).", "r²SCAN+SOC single point with band energies (12 atoms, 48 k-points, with a search for the band edges over many further k-points): 16 s on 16 vCPUs (Intel Xeon).", "Together these used 6.1 vCPU-minutes.", "Of these, the runs added for a study of the band edges with spin–orbit coupling (methods run: r²SCAN+SOC) used 4.3 vCPU-minutes.", "A calculation may also rest on runs that weren't added for it."]}}